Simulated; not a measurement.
{"formula": "PbS", "space_group": "Fm-3m", "property": "electronic permittivity and Born charges", "method": {"name": "HSE06 perturbation theory, with the ions held, on the structure from r²SCAN+rVV10", "program": "dft", "known_error": "In our tests of HSE06 on 19 crystals without moments, the electronic permittivity was typically 2% from the measured one, and at worst 35% too low."}, "notes": ["The indices and the reflectance, at normal incidence, hold well below the gap and above the vibrations, and the polarisability is by Clausius and Mossotti's relation.", "The structure's stability wasn't tested in HSE06.", "The remaining notes are on the crystal's structure and ground state.", "The ground state's two gaps alone don't show whether spin–orbit coupling has inverted the bands.", "Without spin–orbit coupling, the gap in r²SCAN+rVV10 of a compound of Pb, Bi or Po can be far wider than the real one, as it is in PbTe and Bi₂Te₃.", "With spin–orbit coupling a gap in r²SCAN+rVV10 is usually too narrow, unless the bands are inverted, so it needn't be nearer the real one than the gap without."], "caution": "Some of these results are doubtful; see the notes after them.", "values": {"electronic_permittivity": 13.4, "refractive_index": 3.65, "principal_refractive_indices": [3.654, 3.654, 3.654], "birefringence": 0.0, "reflectance_below_the_gap": 0.325, "electronic_polarisability_Å3_per_formula_unit": 10.1, "electronic_permittivity_tensor": [[13.4, 0, 0], [0, 13.4, 0], [0, 0, 13.4]], "born_charges_e": [{"site": "Pb", "mean": 4.44}, {"site": "S", "mean": -4.44}]}, "measured": ["The measured electronic permittivity is 17.2 (quoted by Zhang et al., Physical Review B, 2009).", "Measured: electronic permittivity 17.2 (NaCl type, 300 K).", "Measured: electronic permittivity 17.2 (298 K).", "Measured: refractive index 4 (at 10600 nm, 298 K).", "Measured: refractive index 3.91 (average index).", "Measured: refractive index 3.91."], "structure": {"cell": {"a": 5.941}, "sites": [["Pb", "4a", 0, 0, 0], ["S", "4b", 0.5, 0.5, 0.5]], "relaxed_in": "r²SCAN+rVV10", "starting_structure": "a calculated one from the Materials Project"}, "ground_state": {"method": "r²SCAN+rVV10", "program": "dft", "energy_above_hull_meV_per_atom": 0, "magnetic_order": "none"}, "notes_on_the_results": {"notes": ["Where the gap without exact exchange is narrow or closed, as it is here, HSE06's electronic permittivity can be far off. In our test on PbS, as HSE06 relaxed it, it was 24% too low.", "Spin–orbit coupling more than halves the gap in r²SCAN+rVV10, so these values, which leave it out, may be far off.", "The remaining notes are on the crystal's structure and ground state.", "The crystal's relaxation began in space group R3m with 2 atoms in the primitive cell, and ended within 0.03 Å of the higher symmetry of space group Fm-3m."]}, "run_times": {"this_property": ["HSE06 single point (2 atoms, 5×5×5 k-mesh): 7 s on 16 vCPUs (Intel Xeon).", "HSE06 DFPT permittivity and Born charges with their ground state (2 atoms, 5×5×5 k-mesh, 8×8×8 non-uniform k-mesh for the field's response in a reduced basis, 3×3×3 k-mesh for the exact exchange in that response): 1.9 min on 16 vCPUs (Intel Xeon).", "Together these used 33 vCPU-minutes."]}}